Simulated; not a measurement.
{"property": "capture of carriers at a defect's level", "host": "β-Ga₂O₃", "formula": "Ga2O3", "space_group": "C2/m", "defect": "C on a site of O next to Ge on a site of Ga", "symbol": "C_O–Ge_Ga", "level": "(0/-1)", "lies_on": "site 1 of Ga's 2 kinds (4 O at a mean 1.84 Å in the crystal) and site 2 of O's 3 kinds (4 Ga at a mean 2.01 Å in the crystal)", "method": "Every value is calculated by DFT, and not measured, in our plane-wave PAW DFT code. Each is under its method's name: the screened hybrid HSE06; DD-r²SCAN, which is r²SCAN with a share of 1/ε∞ = 0.265 of unscreened exact exchange; the middle-range hybrid HISS; or plain r²SCAN, whose gap is too narrow. The cell has 170 sites, on r²SCAN's lattice, with one mean-value k-point and smooth cutoffs centred on 510 eV (HSE06 and HISS) and 540 eV (DD-r²SCAN and r²SCAN). Each charge's start came from a search of many sites, shapes and spins in r²SCAN and HSE06, on an earlier build. HSE06 relaxed those starts. To find two states that a downhill path joins, one charge's structure is then given the other charge and relaxed. Each method relaxed both states at those spins, and followed each along the line through the minima, with closed shells kept unpolarised. Lower electronic states were searched for at both minima's structures, and not at the other points. The points take a looser SCF tolerance than the default, which moved a test's energy by under 0.2 meV. Where the carrier leaves its orbital on the defect, the difference of the two curves is extended as a straight line. Levels have Kumagai and Oba's correction (Phys. Rev. B 89, 195205), and count from that method's own band edges. The ions beyond the cell are added, as a second vibration that a point charge displaces, to the relaxation energies, Huang–Rhys factors, light, barriers and cross-sections. Cross-sections follow Alkauskas, Yan and Van de Walle (Phys. Rev. B 90, 075202), on each method's anharmonic curves. All take HSE06's electron–phonon coupling with the bands within 26 meV of the edge, uncorrected for the cell's charge, and a point charge's Sommerfeld factor at HSE06's harmonic mean mass. That analysis is by our own code. There is no spin–orbit coupling, dispersion term, vibrational entropy or narrowing of the gap by vibrations.", "lab_check": {"result": "This kind missed most of the marks that were set before it was compared with measurements. Only its levels passed. The figures are HSE06's, mostly for Si, Ge and GaN, and no gate oxide or silicon nitride was checked.", "levels": "Passed in HSE06 and DD-r²SCAN, and missed in the other two. 55 of 57 were found, and missed by 0.13 eV on average (10% of the gap), and by up to 0.67. DD-r²SCAN's missed by 0.13, HISS's by 0.18 and r²SCAN's by 0.28. Differences within a host missed by 0.14 eV, which is 90% of their mean size, though those over 0.2 eV had the right sign in 93% of pairs. The only three in oxides (Ga₂O₃ and ZnO) were all about 0.4 eV too shallow (34 to 71% of their depth). HSE06's gaps of GaN and AlN are 8% too narrow, and the other hybrids' 5 to 16% too wide. Oxides' gaps may be further off.", "relaxation_energies": "Missed. 20 were too large by 0.17 eV on average (53% of the measured mean), as an offset and not a factor, and the other hybrids' were larger still. In GaN about 0.07 eV of that comes from how the measured ones are defined. Changes within a host were good to 28%, and those over 0.1 eV had the right sign in 96% of pairs. Ten phonon energies were 37% too low, largely as they leave out the ions beyond the cell.", "light": "Missed. All 16 energies were too low, by 0.45 eV on average (17%; DD-r²SCAN's missed by 12% and HISS's by 11%) and by up to 1.3 in ZnO, though changes over 0.2 eV within a host all had the right sign. Ten widths in GaN were within 11% on average, but their order was unreliable.", "cross_sections": "Missed badly. 30 of 44 got a value. The 16 that release under three times their relaxation energy were off by a median factor of 10, and by up to 10⁵. The other 14 were off by a median factor of about 6,000, and by up to 10¹⁰ or more, nearly all too low, as were all 7 at attractive centres.", "barriers": "Missed. The cross-sections' own had a value for only 11, which missed by 0.02 eV on average, or as much as their size. Of the 16 classical barriers on the curves, 8 were under 0.1 eV, and the rest were 0.12 to 2.3 eV. So a high barrier or a small cross-section here doesn't show that the real capture is slow."}, "known_error": "A random sample, of 69 levels of 25 defects, was repeated in HSE06 in a cell about twice as large, at one k-point. In gaps over 2 eV the levels moved by 0.3% of the gap on average, the relaxation energies by 1.5% of their mean and the barriers by 5% of theirs. In narrower gaps those were 1.3%, 7% and 27%, the last mostly in a few cases. Cross-sections typically moved under twofold, but at worst by over 10⁵ (in Ge). By the later, fuller set of those repeats, about one in nine distances between the minima, and one in seven Huang–Rhys factors, moved by 10% or more. Searching 26 crossings in all coordinates changed their barriers by about 20% of their mean, and lowered 5 by over 0.1 eV. In a small cell, VASP's HSE06 repeated 172 sums of the two relaxation energies to 0.3% of their mean in the wider gaps, and to 0.5% in the narrower. In one more it ended in another electronic state, and was 55% higher. A barrier that rests on an extended curve is rough. Searching 61 defects again, with three times the random moves, found a lower state at 7 of their 183 stable charges (4%).", "definitions": "Q is the mass-weighted distance along the straight line from the higher charge's minimum (x = 0) to the lower's (x = 1). A charge's relaxation energy is its energy at the other's structure above its own minimum. Its phonon energy is from the cell's curvature along Q about that minimum, and its Huang–Rhys factor counts the phonons in its relaxation. A barrier on the curves is the least classical energy at which the two states meet, with the carrier at its band's edge. Tunnelling or a crossing off the line can make a real activation energy far lower, and a repulsive centre's field adds to it. Marcus's is (released − λ)²/4λ, for the mean relaxation energy λ, where the two are within twofold. A capture is inverted if it releases more than the final charge's relaxation energy. Light's energies are vertical ones, between the level and that band's edge. They're given where they lie in the gap and both charges keep the carrier on the defect, and don't show that it glows. A width is at half height, for a Gaussian. It takes one vibration along the line for all those in the cell, and so is narrower than they would give wherever soft and stiff ones both take part. A cross-section is for direct capture by many phonons alone, into one final structure, and is the coefficient over √(3kT/m), with the density-of-states mass. It leaves out capture through excited or hydrogen-like states, other vibrations, Auger capture and light, so a real one can be far larger. The carrier is taken to be in its band, though many oxides trap holes by themselves. A host's atom between the sites, with an empty site beside it, has sometimes just swung aside by about 1 Å, with its bonds whole. A small v is a vacancy.", "notes_with_values_in_HSE06_unless_they_name_another_method": ["In this host HSE06 traps a hole with no defect, about 0.24 eV from its band's edge. So a defect binds one only by as much as its level is deeper than that.", "Some of these results are doubtful; see the notes after them."], "band_gap_eV": {"HSE06": 4.21, "DD-r²SCAN": 5.54, "HISS": 5.39, "r²SCAN": 3.02}, "level_above_valence_band_eV": {"HSE06": 2.67, "DD-r²SCAN": 3.51, "HISS": 3.38, "r²SCAN": 1.91}, "distance_between_the_minima_u½Å": {"HSE06": 2.29, "DD-r²SCAN": 2.39, "HISS": 2.47, "r²SCAN": 2.21}, "longest_move_of_an_atom_Å": {"HSE06": 0.15, "DD-r²SCAN": 0.16, "HISS": 0.17, "r²SCAN": 0.14}, "part_of_each_relaxation_energy_from_ions_beyond_the_cell_eV": 0.3, "states": [{"charge": 0, "net_spin_μB": 1, "structure_in_HSE06": "One C lies on a 4-fold site of O, with 1 Ge at 1.85 Å and 3 Ga at 1.98 to 2.25 Å. One Ge lies on a 4-fold site of Ga, with 3 O at 1.78 to 1.79 Å and 1 C at 1.85 Å. Those two atoms are 1.85 Å apart.", "relaxation_energy_eV": {"HSE06": 1.06, "DD-r²SCAN": 1.15, "HISS": 1.2, "r²SCAN": 0.96}, "phonon_energy_meV": {"HSE06": 34, "DD-r²SCAN": 35, "HISS": 34, "r²SCAN": 34}, "Huang_Rhys_factor": {"HSE06": 26.0, "DD-r²SCAN": 28.0, "HISS": 30.0, "r²SCAN": 23.0}}, {"charge": -1, "net_spin_μB": 0, "structure_in_HSE06": "One C lies on a 4-fold site of O, with 1 Ge at 1.82 Å and 3 Ga at 1.95 to 1.99 Å. One Ge lies on a 4-fold site of Ga, with 3 O at 1.81 to 1.82 Å and 1 C at 1.82 Å. Those two atoms are 1.82 Å apart.", "relaxation_energy_eV": {"HSE06": 1.19, "DD-r²SCAN": 1.3, "HISS": 1.38, "r²SCAN": 1.08}, "phonon_energy_meV": {"HSE06": 41, "DD-r²SCAN": 42, "HISS": 42, "r²SCAN": 39}, "Huang_Rhys_factor": {"HSE06": 26.0, "DD-r²SCAN": 28.0, "HISS": 29.0, "r²SCAN": 24.0}}], "electron_capture": {"reaction": "C_O–Ge_Ga(0) + e⁻ → C_O–Ge_Ga(-1)", "centre": "neutral", "energy_released_eV": {"HSE06": 1.54, "DD-r²SCAN": 2.03, "HISS": 2.01, "r²SCAN": 1.12}, "barrier_on_the_curves_eV": {"HSE06": 0.02, "HISS": 0.07, "r²SCAN": 0.0}, "Marcus's_barrier_eV": {"HSE06": 0.04, "DD-r²SCAN": 0.13, "HISS": 0.1, "r²SCAN": 0.0}, "emitted_light_eV": {"HSE06": 0.34, "DD-r²SCAN": 0.73, "HISS": 0.63}, "its_width_at_0_K_eV": {"DD-r²SCAN": 0.58}, "absorbed_light_that_frees_the_carrier_eV": {"HSE06": 2.6, "DD-r²SCAN": 3.19, "HISS": 3.21, "r²SCAN": 2.08}, "direct_multiphonon_cross_section_at_300_K_cm²": {"HSE06": 4.9e-18, "DD-r²SCAN": 7.3e-19, "HISS": 1.6e-18, "r²SCAN": 8e-18}, "its_range_among_the_hybrids_in_decades": 0.8, "in_HSE06": {"coupling_eV_per_u½Å": 0.0012, "coupling_taken_at": "C_O–Ge_Ga(-1)", "Sommerfeld_factor_at_300_K": 1.0, "coefficient_at_300_K_cm³_per_s": 1.1e-10, "cross_section_cm²": {"150 K": 6.1e-18, "450 K": 4.3e-18}, "its_activation_energy_near_300_K_eV": -0.01}}, "hole_capture": {"reaction": "C_O–Ge_Ga(-1) + h⁺ → C_O–Ge_Ga(0)", "centre": "attractive", "energy_released_eV": {"HSE06": 2.67, "DD-r²SCAN": 3.51, "HISS": 3.38, "r²SCAN": 1.91}, "barrier_rests_on_an_extended_curve_in": "HSE06, DD-r²SCAN, HISS and r²SCAN", "Marcus's_barrier_eV": {"HSE06": 0.53, "DD-r²SCAN": 1.06, "HISS": 0.85, "r²SCAN": 0.19}, "emitted_light_eV": {"HSE06": 1.61, "DD-r²SCAN": 2.35, "HISS": 2.18, "r²SCAN": 0.95}, "its_width_at_0_K_eV": {"HSE06": 0.5, "DD-r²SCAN": 0.52, "HISS": 0.53, "r²SCAN": 0.47}, "absorbed_light_that_frees_the_carrier_eV": {"HSE06": 3.86, "DD-r²SCAN": 4.81, "HISS": 4.76, "r²SCAN": 2.99}, "doubts_on_the_cross_section": "An attractive centre often captures much faster through its hydrogen-like states.", "direct_multiphonon_cross_section_at_300_K_cm²": {"HSE06": 3.2e-20, "DD-r²SCAN": "under 1e-24", "HISS": 4.3e-24, "r²SCAN": 2.7e-16}, "in_HSE06": {"coupling_eV_per_u½Å": 0.016, "coupling_taken_at": "C_O–Ge_Ga(0)", "Sommerfeld_factor_at_300_K": 28.0, "coefficient_at_300_K_cm³_per_s": 2e-13, "cross_section_cm²": {"150 K": 1e-20, "450 K": 1.8e-19}, "its_activation_energy_near_300_K_eV": 0.09}}, "agreement_between_methods": {"the_level_lies": {"in the gap's upper half": "HSE06, DD-r²SCAN, HISS and r²SCAN"}, "the_lower_barrier_on_the_curves_is": {"the electron's": "HSE06, DD-r²SCAN, HISS and r²SCAN"}, "the_electron's_capture_is": {"inverted": "HSE06, DD-r²SCAN, HISS and r²SCAN"}, "the_hole's_capture_is": {"inverted": "HSE06, DD-r²SCAN, HISS and r²SCAN"}, "range_of_λ_among_the_hybrids_as_percent_of_its_mean": 13}, "atoms_in_HSE06": {"orbital_that_takes_the_carrier": "By Löwdin's projections at x = 0.5 and one k-point, which can make like atoms differ, it has 56% on C1 (mostly p) and 8% on Ga3 (mostly p), and 2% on the half of the atoms that is furthest from the defect.", "bonds_and_near_distances_that_change_most_Å_from_0_to_-1": ["Ga3–C1 2.246 → 1.987", "Ga3–O4 1.991 → 2.067", "O5–Ga4 2.082 → 2.010", "O5–Ga3 2.124 → 2.195", "Ga1–O4 2.188 → 2.258", "O6–Ga3 1.917 → 1.986"], "columns": "atom | place at x = 0, in Å from the defect's middle | move to x = 1, in Å | moments at x = 0 and 1, in μB | Bader charges likewise", "nearest_atoms": ["C1 | -0.68 0.03 0.62 | -0.01 -0.09 0.08 | 0.55 0.00 | -1.33 -1.62", "Ge1 | 0.68 -0.03 -0.62 | -0.06 -0.02 0.08 | 0.06 0.00 | 2.23 2.16", "O1 | 0.30 -0.05 -2.36 | 0.00 0.00 0.04 | 0.00 0.00 | -1.34 -1.34", "O2 | 1.66 -1.52 -0.39 | 0.02 -0.01 -0.01 | 0.01 0.00 | -1.33 -1.34", "O3 | 1.69 1.44 -0.41 | -0.01 -0.01 0.02 | 0.00 0.00 | -1.33 -1.34", "Ga1 | -2.54 -0.09 -0.06 | 0.06 0.03 -0.01 | 0.03 0.00 | 1.91 1.87", "Ga2 | -0.81 1.42 2.10 | -0.02 -0.03 -0.05 | 0.03 0.00 | 1.94 1.89", "Ga3 | -0.90 -1.58 2.17 | 0.07 0.07 -0.11 | 0.09 0.00 | 1.98 1.89", "O5 | -0.67 -3.10 0.69 | 0.00 -0.10 -0.03 | 0.03 0.00 | -1.34 -1.35", "O6 | -1.17 -3.12 3.28 | 0.03 0.04 -0.05 | 0.00 0.00 | -1.34 -1.34", "Ga4 | -0.83 -4.62 2.10 | 0.01 0.02 -0.01 | 0.00 0.00 | 2.05 2.05"]}, "curves_in_HSE06": {"columns": "x | Q in u½Å | the cell's energy in eV above its own minimum, of C_O–Ge_Ga(0) | of C_O–Ge_Ga(-1). Brackets mark a point that the curve leaves out, as one charge's electrons are changing their state there or before it, and a dash one that wasn't obtained.", "points": ["-1.94 | -4.43 | 2.592 | (5.444)", "-1.41 | -3.22 | 1.393 | (4.160)", "-0.91 | -2.09 | 0.593 | 2.892", "-0.43 | -0.99 | 0.135 | 1.731", "0.00 | 0.00 | 0.000 | 0.894", "0.25 | 0.57 | 0.047 | 0.520", "0.50 | 1.14 | 0.189 | 0.239", "0.75 | 1.72 | 0.430 | 0.062", "1.00 | 2.29 | 0.764 | 0.000", "1.38 | 3.16 | (1.373) | 0.158", "1.73 | 3.96 | – | 0.625", "2.07 | 4.74 | – | 1.430", "2.40 | 5.49 | – | 2.638"]}, "host_crystal": {"primitive_cell_Å": ["0.0000 3.0398 0.0000", "-1.3888 0.0000 5.6410", "6.1283 -1.5199 0.0022"], "supercell_matrix": [[-2, -2, -1], [-4, 1, 0], [1, -1, -2]], "nearest_image_Å": 12.6, "means_over_directions_in_r²SCAN": {"optical_permittivity": 3.78, "static_permittivity": 11.0, "mean_longitudinal_optical_phonon_meV": 80}, "masses_of_one_band_and_valley_in_HSE06": {"electron": {"density_of_states": 0.27, "harmonic_mean": 0.27}, "hole": {"density_of_states": 3.7, "harmonic_mean": 3.6}}}, "notes_on_the_results": {"notes_with_values_in_HSE06_unless_they_name_another_method": ["This C_O–Ge_Ga(0) lies 0.73 eV above the lowest that was found at that charge, which lies on site 1 of Ga's 2 kinds (4 O at a mean 1.84 Å in the crystal) and site 3 of O's 3 kinds (3 Ga at a mean 1.87 Å in the crystal). The level between the two charges' lowest states, which needs a change of site, is at 3.41 eV from the valence band's edge."]}, "run_times": ["HSE06 relaxation and search for lower electronic states in our DFT code, 4 runs (170 atoms): 21 to 33 s each on one H100.", "HSE06 in our DFT code: both charges' relaxations, the points of both curves, and the searches for lower electronic states (170 atoms): 204 s on one H100.", "HSE06 relaxation of the perfect supercell, and band edges in the primitive cell, in our DFT code (170 atoms): 19 s on one H200.", "HSE06 electron–phonon couplings with the band edges in our DFT code (170 atoms): 193 s on one H100.", "DD-r²SCAN in our DFT code: both charges' relaxations, the points of both curves, and the searches for lower electronic states (170 atoms): 268 s on one H100.", "DD-r²SCAN relaxation of the perfect supercell, and band edges in the primitive cell, in our DFT code (170 atoms): 17 s on one H200.", "HISS in our DFT code: both charges' relaxations, the points of both curves, and the searches for lower electronic states (170 atoms): 311 s on one H100.", "HISS relaxation of the perfect supercell, and band edges in the primitive cell, in our DFT code (170 atoms): 51 s on one H200.", "r²SCAN in our DFT code: both charges' relaxations, the points of both curves, and the searches for lower electronic states (170 atoms): 937 s on 32 vCPUs (Intel Xeon 6975P-C).", "r²SCAN relaxation of the perfect supercell, and band edges in the primitive cell, in our DFT code (170 atoms): 20 s on 32 vCPUs (AMD EPYC)."]}